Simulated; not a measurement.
{"formula": "Al2GeO4F2", "space_group": "Pnma", "property": "refractive index and optical absorption", "method": {"name": "r²SCAN by independent particles, moved to HSE06's gap, without excitons, local fields, phonons or spin–orbit coupling", "program": "dft", "known_error": "In our tests on 54 crystals with direct gaps over 1.2 eV, it missed the refractive index measured below the gap by 3% on average, while Abbe numbers were about a quarter too high, and absorption near the edge was often only half the measured."}, "notes": ["The onsets share the error of HSE06's gap. In our tests on 19 crystals other than halides to which it gave over 6 eV, HSE06 missed the measured gap, mostly an edge of absorption, by 0.65 eV on average, and was usually too narrow.", "The remaining notes are on the crystal's structure and ground state.", "The gap in r²SCAN is typically 20 to 30% too narrow, by our tests."], "values": {"refractive_index_at_long_wavelengths": 1.62, "electronic_permittivity": 2.63, "refractive_index_at_589_nm": 1.63, "refractive_index_at_589_nm_by_polarisation": {"along a": 1.63, "along b": 1.64, "along c": 1.63}, "birefringence_at_long_wavelengths": 0.005, "birefringence_at_589_nm": 0.004, "abbe_number": 79, "onset_of_direct_absorption_at_1_per_μm_eV": 6.96, "onset_above_band_gap_eV": 0.49, "onset_of_direct_absorption_at_10_per_μm_eV": 7.65, "direct_absorption_at_589_nm_per_μm": 0, "efficiency_of_an_ideal_solar_cell_0.5_μm_thick_by_direct_absorption_percent": 0.0}, "structure": {"cell": {"a": 8.988, "b": 8.529, "c": 4.758}, "sites": [["Al", "8d", 0.131, 0.082, 0.093], ["Ge", "4c", 0.4399, 0.25, 0.9003], ["O", "4c", 0.0345, 0.25, 0.2786], ["O", "4c", 0.2462, 0.25, 0.9563], ["O", "8d", 0.0088, 0.5838, 0.2063], ["F", "8d", 0.249, 0.5534, 0.8959]], "relaxed_in": "r²SCAN", "starting_structure": "a measured one from the Crystallography Open Database"}, "ground_state": {"method": "r²SCAN", "program": "dft", "energy_above_hull_meV_per_atom": 0, "magnetic_order": "none"}, "notes_on_the_results": {"notes": ["Every transition is moved up by 1.24 eV, which makes the least direct gap 6.47 eV, as in HSE06. That is also its band gap.", "The transition across r²SCAN's least direct gap, at Γ, is weak: its Kane energy 2|p|²/m is 0.74 eV, as a mean over polarisations (0.00 along a, 0.00 along b and 2.2 along c). The first transition at that point whose mean Kane energy is 1 eV or more lies 0.66 eV higher.", "Direct absorption that is under 1 per μm, but can still matter in a thick piece, begins at the least direct gap of 6.47 eV.", "Some polarisation reaches 1 per μm at 6.52 eV, and at 7.30 eV all of them do, a spread of 0.78 eV. By axis, it is first reached at 7.30 eV along a, 7.05 eV along b and 6.52 eV along c.", "Up to 13 eV, the mean ε₂, smoothed, has peaks of 1.5 at 9.0 eV and 2.8 at 12.3 eV."]}, "run_times": {"this_property": ["HSE06 single point (36 atoms, 16 k-points): 24 s on 16 vCPUs (AMD EPYC).", "r²SCAN single point with independent-particle optics, 2 runs (36 atoms, 54 k-points): 22 s (1 k-point for the optics, 60 empty bands) and 8.9 min (88 empty bands) on 4 vCPUs (AMD EPYC).", "Together these used 43 vCPU-minutes."]}}